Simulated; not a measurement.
{"formula": "C24H20FeN10O2", "space_group": "P-1", "property": "orbital make-up of the electronic states", "method": {"name": "r²SCAN+rVV10, with Löwdin's projections of the states", "program": "our DFT code", "known_error": "In our tests on 61 crystals, our DFT code and VASP agreed within 0.05 eV on a centre and 1 point on a share nine times in ten, but another choice of orbitals often changes a share by 10 to 60% of itself, and typically moves a centre by 0.1 eV, or by 0.3 for an early metal's d and 0.7 for a metal's p."}, "notes": ["Our DFT code projects the states on free atoms' orbitals, made orthogonal by Löwdin's method, and our own script averages over energy, so counts and shares are approximate.", "A shell's centre is the mean energy of the middle 80% of its filled states, over all its element's atoms, and its marks are the means around their 10% and 90% points. Its count includes its share of the bonds, so a formally empty shell has one too.", "Energies are from the valence-band top, and states are counted down to −12 eV. A shell may have gaps between its marks, so its centre is a mean and needn't be a level. Weight in a distant band can pull a mark far out, and the centre too.", "The shares of the highest filled and the lowest empty state are means over any states that are degenerate with them. Those within 0.3 eV can differ, since a flatter band nearby can outweigh that state.", "The rest of the states lies in shells that aren't named, such as most elements' outer s, or in no orbital, as between the atoms. Most metals' empty p shells aren't projected on, so their neighbours' counts and shares take in part of that weight.", "The remaining notes are on the crystal's structure and ground state.", "Without a U, the gap in r²SCAN+rVV10 of a compound with moments on an open d shell can be several times too narrow.", "r²SCAN+rVV10 can choose the wrong magnetic order, or give one to a crystal that really has none."], "caution": "Some of these results are doubtful; see the notes after them.", "structure": {"cell": {"a": 7.884, "b": 8.523, "c": 9.549, "alpha": 101.79, "beta": 106.03, "gamma": 100.29}, "sites": [["Fe", "1a", 0, 0, 0], ["C", "2i", 0.0095, 0.5705, 0.5631], ["C", "2i", 0.06, 0.1744, 0.3365], ["C", "2i", 0.0725, 0.2995, 0.4594], ["C", "2i", 0.1102, 0.5824, 0.7127], ["C", "2i", 0.1159, 0.7128, 0.8283], ["C", "2i", 0.2726, 0.5505, 0.2018], ["C", "2i", 0.3274, 0.7727, 0.403], ["C", "2i", 0.3727, 0.1412, 0.792], ["C", "2i", 0.3716, 0.4683, 0.2923], ["C", "2i", 0.4278, 0.6995, 0.5017], ["C", "2i", 0.417, 0.0114, 0.1543], ["C", "2i", 0.4501, 0.5419, 0.4478], ["O", "2i", 0.0218, 0.1966, 0.9057], ["N", "2i", 0.0286, 0.8319, 0.807], ["N", "2i", 0.2488, 0.6998, 0.2551], ["N", "2i", 0.2846, 0.051, 0.0989], ["N", "2i", 0.3058, 0.2536, 0.7993], ["N", "2i", 0.4311, 0.0093, 0.7687], ["H", "2i", 0.0846, 0.7695, 0.1559], ["H", "2i", 0.1255, 0.223, 0.8682], ["H", "2i", 0.1269, 0.0755, 0.352], ["H", "2i", 0.1501, 0.2954, 0.571], ["H", "2i", 0.1828, 0.4907, 0.7415], ["H", "2i", 0.1917, 0.7219, 0.9445], ["H", "2i", 0.2072, 0.4922, 0.0816], ["H", "2i", 0.3073, 0.894, 0.445], ["H", "2i", 0.3812, 0.3469, 0.239], ["H", "2i", 0.4841, 0.7646, 0.62]], "relaxed_in": "r²SCAN+rVV10", "starting_structure": "a measured one from the Crystallography Open Database"}, "values": {"filled_shells": {"Fe 3d": {"electrons_per_atom": 6.1, "centre_eV": -3.35, "lower_mark_eV": -6.6, "upper_mark_eV": -0.5}, "C 2p": {"electrons_per_atom": 2.4, "centre_eV": -6.38, "lower_mark_eV": -9.6, "upper_mark_eV": -3.2}, "O 2p": {"electrons_per_atom": 5.1, "centre_eV": -6.33, "lower_mark_eV": -10.0, "upper_mark_eV": -3.4}, "N 2p": {"electrons_per_atom": 3.4, "centre_eV": -5.24, "lower_mark_eV": -8.2, "upper_mark_eV": -2.6}, "H 1s": {"electrons_per_atom": 0.6, "centre_eV": -7.7, "lower_mark_eV": -10.3, "upper_mark_eV": -4.9}}, "shares_within_0.3_eV_of_the_valence_band_top_percent": {"Fe 3d": 76, "C 2p": 18, "N 2p": 5, "the rest": 2}, "shares_within_0.3_eV_of_the_conduction_band_bottom_percent": {"C 2p": 65, "N 2p": 25, "Fe 3d": 6, "the rest": 3}, "shares_of_the_highest_filled_state_percent": {"Fe 3d": 78, "C 2p": 16, "N 2p": 4, "the rest": 2}, "shares_of_the_lowest_empty_state_percent": {"C 2p": 71, "N 2p": 25, "the rest": 3}}, "ground_state": {"method": "r²SCAN+rVV10", "program": "our DFT code", "energy_above_hull_meV_per_atom": 235, "magnetic_order": "antiferromagnetic"}, "notes_on_the_results": {"notes": ["What a shell has below the lowest energy that is counted, as in the 2s bands of N, O and F, is left out, so its count can be short. That limit may run through a band here, so the marks and centres of H 1s may depend on it.", "The remaining notes are on the crystal's structure and ground state.", "Its volume ends 7% smaller than in the measured structure from which it began. The calculation leaves out thermal and zero-point expansion."]}, "run_times": {"this_property": ["Our DFT code, r²SCAN+rVV10 single point with density of states (114 atoms, 36 k-points, 210-point k-mesh for the density of states, spin-polarised): 9.5 min on 32 vCPUs (Intel Xeon)."]}}